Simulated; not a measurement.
{"material": "amorphous Sb₅₀Ge₁₃Te₂₀Se₁₇", "family": "selector and phase-change alloys", "design": {"base": "Sb", "second": "Ge", "second_percent": 13, "third": "Se", "third_percent": 17, "fourth": "Te", "fourth_percent": 20}, "nominal_atomic_percent": {"Ge": 13.0, "Sb": 50.0, "Se": 17.0, "Te": 20.0}, "method": "A learned potential (a NEP) cooled 6 melts of about 100 atoms (starting temperature 1200 K) at 0.7 to 2.1 K/ps, under 0.3 GPa, and another, PET-MAD, annealed them. r²SCAN+rVV10 then relaxed each glass's atoms and volume at 0 K. The melts were cooled under a load, which was chosen to bring six trial glasses near their measured densities. So fast a quench leaves more disorder than a real glass has, and the composition may really crystallise or unmix. The cells were relaxed in r²SCAN+rVV10 at one k-point, without spin, first by VASP and then more tightly by our DFT code, which moved a cell's atoms by up to 1.34 Å. The density, the neighbours, the spectrum and HSE06's levels are our DFT code's, of the cells as it left them. The moduli, the formation energy and any dielectric constant are VASP's, of the cells as VASP had left them. A cell counts as relaxed if no force is over 0.15 eV/Å. A learned potential proposes how the ions follow a strain or a field, and directions in which it slides are pinned. That can leave one cell's modulus a fifth too high. The moduli are Voigt's averages, an upper bound. Neighbours are counted within 0.4 Å of the sum of their covalent radii but not across four-membered rings, and their means are over the atoms. The mean bond length averages each kind of bond's median. The formation energy is from the elements' crystals and molecules, whose runs had their own cutoff and k-meshes, with no correction. The electrons' responses are plain r²SCAN's. The spectrum is our DFT code's, of independent electrons on a 2×2×2 mesh, with the empty bands raised by HSE06's shift. Tauc's line is fitted where α is 100,000 to 400,000 per cm. The index is at 1550 nm, from that spectrum alone. The index leaves out the defects' absorption, below the Tauc gap or under 0.25 eV in r²SCAN. A nearly gapless cell's index can be a fifth from the others'. In plain r²SCAN the mean gap of the cells is 0.46 eV at Γ, but 0.13 eV on the spectrum's mesh, so a gap at Γ can overstate a cell's band gap.", "check_against_measurements": {"summary": "Against measurements on chalcogenide films and glasses, this method's mean error, and its root-mean-square error in a change, were: density 3% low and 4% (32 cases, and 1 with no value); Young's modulus 14% low and 20% (32 cases); index 7% high and 11% (18 cases); dielectric constant κ 4% high and 24% (8 cases, and 2 with no value); Tauc gap 22% low and 29% (27 cases). Over amorphous materials of all sorts, they were 1% high and 2% for 50 bond lengths, and 1% high and 13% for 53 coordination numbers. Between like materials the Tauc gap did no better than predicting no change. There were too few cases to judge dielectric constant κ. No formation energy or thermal conductivity was compared. The check didn't have our DFT code's relaxation, spectra and levels, so the errors with those are untested.", "properties": {"density": {"bar": "met", "least_change_taken_as_resolved": "10%"}, "Young's modulus": {"bar": "missed, with an error in a change of 20%, against a bar of 13% and 44% for predicting no change", "least_change_taken_as_resolved": "22%"}, "refractive index": {"bar": "missed, with an error in a change of 11%, against a bar of 3.5% and 22% for predicting no change", "least_change_taken_as_resolved": "13%"}, "mean bond length": {"bar": "missed, with an error in a change of 2.7% among films, against a bar of 2% and 22% for predicting no change", "least_change_taken_as_resolved": "4%"}, "mean coordination number": {"bar": "missed, with an error in a change of 13% (15% among films), against a bar of 10% and 69% for predicting no change", "least_change_taken_as_resolved": "17%"}}, "failed": {"Tauc gap, between like materials": "an error in a change of 29%, against a bar of 9% and 24% for predicting no change"}}, "density_g_per_cm3": {"mean": 5.771, "standard_error": 0.027, "cells": 6}, "youngs_modulus_gpa": null, "refractive_index": {"mean": 5.097, "standard_error": 0.14, "cells": 6}, "tauc_gap_ev": {"mean": 0.4, "standard_error": 0.057, "cells": 6}, "mean_coordination": {"mean": 2.887, "standard_error": 0.02, "cells": 6}, "mean_bond_length_angstrom": {"mean": 2.765, "standard_error": 0.007, "cells": 6}, "formation_energy_ev_per_atom": {"mean": 0.016, "standard_error": 0.004, "cells": 6}, "reuss_lower_bound_on_youngs_modulus_gpa": null, "neighbours": {"Ge": {"Ge": {"number": 0.41, "median_distance_angstrom": 2.486}, "Sb": {"number": 1.346, "median_distance_angstrom": 2.71}, "Se": {"number": 1.128, "median_distance_angstrom": 2.434}, "Te": {"number": 0.808, "median_distance_angstrom": 2.673}}, "Sb": {"Ge": {"number": 0.35, "median_distance_angstrom": 2.71}, "Sb": {"number": 1.733, "median_distance_angstrom": 2.916}, "Se": {"number": 0.433, "median_distance_angstrom": 2.646}, "Te": {"number": 0.68, "median_distance_angstrom": 2.87}}, "Se": {"Ge": {"number": 0.863, "median_distance_angstrom": 2.434}, "Sb": {"number": 1.275, "median_distance_angstrom": 2.646}}, "Te": {"Ge": {"number": 0.525, "median_distance_angstrom": 2.673}, "Sb": {"number": 1.7, "median_distance_angstrom": 2.87}}}, "spectrum": {"note": "Near and below the gap it includes the defect states that so fast a quench leaves. There one cell's transition can dominate, and so coarse a mesh can exaggerate it. Points that those lowest transitions dominate are left out.", "photon_energy_ev": [0.9, 1.4, 1.9, 2.4, 2.9, 3.4], "epsilon_2": [11.474, 16.526, 19.479, 20.91, 19.855, 17.35]}, "each_cells_hse06_gap_between_levels_at_gamma_ev": [0.593, 0.624, 0.67, 0.492, 0.828, 0.527], "hse06_shift_of_the_spectrum_ev": 0.225, "each_cells_refractive_index": [5.255, 5.487, 4.678, 5.431, 4.746, 4.966], "notes_on_the_results": {"why_null": "Values of youngs_modulus_gpa and reuss_lower_bound_on_youngs_modulus_gpa that aren't known to be sound are left out.", "remarks": ["1 of the 6 melts showed Bragg peaks at first, and ended amorphous only when cooled again, faster.", "Cell 1 gave no response to a field. As VASP had left it, its gap in r²SCAN is under 0.25 eV, which is too narrow for a finite field.", "Cell 2 gave no response to a field. As VASP had left it, its Born charges missed their sum rule by over 0.1 e an atom, as a stalled run's can, and it is left out.", "Cell 3 gave no response to a field. As VASP had left it, its gap in r²SCAN is under 0.25 eV on the spectrum's finer mesh, which is too narrow for a finite field, and its response is left out.", "Cell 4 gave no response to a field. As VASP had left it, its gap in r²SCAN is under 0.25 eV, which is too narrow for a finite field.", "HSE06's highest filled and lowest empty levels at Γ may be a defect's.", "HSE06's shift is how much further apart it puts the six levels on each side of the gap, on average, than r²SCAN does.", "Tauc's line is fitted to the cells' mean r²SCAN spectrum of independent electrons, raised by HSE06's shift, where α is 100,000 to 400,000 cm⁻¹.", "The cells that have a spectrum have a mean density of 5.771 g/cm³.", "These cells' mean spectrum absorbs at the index's wavelength (α is about 80,000 cm⁻¹), so that figure is the real part."]}, "run_times": ["melt and quench on a learned NEP in LAMMPS, and an anneal on PET-MAD-S 1.6, 6 runs (100 atoms): 942 to 1,284 s each on 4 vCPUs (AMD EPYC, Intel Xeon).", "r²SCAN+rVV10 relaxation in our DFT code, 6 runs (100 atoms): 82 to 337 s each on 8 vCPUs (AMD EPYC, Intel Xeon).", "r²SCAN optical spectrum and HSE06 levels in our DFT code, 6 runs (100 atoms): 100 to 360 s each on 16 vCPUs (AMD EPYC, Intel Xeon)."]}